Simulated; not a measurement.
{"formula": "Ti4Mn3Al", "space_group": "P4/mmm", "property": "electric field gradients and quadrupole couplings", "method": {"name": "r²SCAN", "program": "dft", "known_error": "In our tests on 74 crystals, none a known magnet or with a U, 83 quadrupole couplings lay typically 10% from the measured ones, but small ones can be far off, and in four salts with nearly degenerate d orbitals Fe's Mössbauer splittings were mostly 1.6 to 3 times too large."}, "notes": ["The gradients are for atoms at rest. Vzz is the tensor's principal value of largest size. A coupling is the size of eQVzz/h, for the isotope's tabulated quadrupole moment Q (Stone, IAEA, INDC(NDS)-0833, 2021). A site's number counts its element's sites in the structure's order.", "The gradients are those of the magnetic state, whose order, uneven filling of the orbitals or slight distortion can give a site a gradient or an asymmetry that the structure's symmetry forbids. Where it makes a site's atoms differ, the largest is given. An NQR line leaves out the hyperfine field of that order, which would split it.", "The remaining notes are on the crystal's structure and ground state.", "r²SCAN can give a metal moments that are too large, or that the real one lacks, and can choose the wrong order."], "caution": "The crystal's structure or ground state is in some doubt; see the notes after the results.", "structure": {"cell": {"a": 3.043, "c": 12.296}, "sites": [["Ti", "2g", 0, 0, 0.1308], ["Ti", "2g", 0, 0, 0.359], ["Mn", "1c", 0.5, 0.5, 0], ["Mn", "2h", 0.5, 0.5, 0.25], ["Al", "1d", 0.5, 0.5, 0.5]], "relaxed_in": "r²SCAN", "starting_structure": "a guess, made by putting other elements into another crystal's structure, and relaxing or resizing it with learned potentials"}, "values": {"sites": {"Ti1": {"Vzz_1e21_V_per_m2": 0.12, "asymmetry": 0.0, "isotope": "49Ti", "quadrupole_coupling_size_MHz": 0.725, "highest_NQR_line_MHz": 0.155}, "Ti2": {"Vzz_1e21_V_per_m2": 1.33, "asymmetry": 0.0, "isotope": "49Ti", "quadrupole_coupling_size_MHz": 7.93, "highest_NQR_line_MHz": 1.7}, "Mn1": {"Vzz_1e21_V_per_m2": -2.03, "asymmetry": 0.0, "isotope": "55Mn", "quadrupole_coupling_size_MHz": 16.2, "highest_NQR_line_MHz": 4.85}, "Mn2": {"Vzz_1e21_V_per_m2": 1.68, "asymmetry": 0.0, "isotope": "55Mn", "quadrupole_coupling_size_MHz": 13.4, "highest_NQR_line_MHz": 4.02}, "Al": {"Vzz_1e21_V_per_m2": -0.51, "asymmetry": 0.0, "Vzz_axis": "along c (towards a neighbouring Mn)", "isotope": "27Al", "quadrupole_coupling_size_MHz": 1.8, "highest_NQR_line_MHz": 0.539}}}, "ground_state": {"method": "r²SCAN", "program": "dft", "energy_above_hull_meV_per_atom": 24, "magnetic_order": "ferrimagnetic", "kind_of_order_is_decided_in_this_method": false}, "notes_on_the_results": {"notes": ["By Löwdin's projections, Al's p orbital along the axis of Vzz holds 0.97 electrons, and the two across it 0.86 each on average. These counts move charge from anions to cations, so they compare only between sites with like neighbours, and to about 0.03 electron. In our tests an imbalance of under 0.2 electron followed the gradient poorly.", "At Ti1, Ti2, Mn1 and Mn2, a coarser mesh of k-points may change the gradient by up to a quarter, or by 0.04 × 10²¹ V/m² where it is small.", "The remaining notes are on the crystal's structure and ground state.", "The magnetic order is undecided, since the lowest states are too close to rank with confidence."]}, "run_times": {"this_property": ["r²SCAN single point with electric field gradients, 2 runs (8 atoms, spin-polarised): 44 s (1,734 k-points) and 69 s (3,528 k-points) on 16 vCPUs (AMD EPYC).", "r²SCAN single point (8 atoms, 768 k-points, spin-polarised): 85 s on 4 vCPUs (AMD EPYC).", "Together these used 36 vCPU-minutes."]}}